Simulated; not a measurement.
{"formula": "Ag2CO3", "space_group": "P31c", "property": "refractive index and optical absorption", "method": {"name": "r²SCAN by independent particles, moved to HSE06's gap, without excitons, local fields, phonons or spin–orbit coupling", "program": "dft", "known_error": "In our tests on 54 crystals with direct gaps over 1.2 eV, it missed the refractive index measured below the gap by 3% on average, while Abbe numbers were about a quarter too high, and absorption near the edge was often only half the measured."}, "notes": ["Local fields, which are strong in a molecule or a molecular ion, would lower the index most along its bonds, and can halve the birefringence, though they hardly changed a carbonate's.", "The onsets share the error of HSE06's gap. In our tests on 80 compounds of Cu or Ag, HSE06 missed the measured gap by 0.35 eV on average, and was usually too narrow.", "The remaining notes are on the crystal's structure and ground state.", "A real form can lie above another if it is made at high pressure or temperature. DFT can also misrank two forms, as r²SCAN puts rutile above anatase, and hcp Co above bcc.", "r²SCAN puts Cu's and Ag's filled d levels too high, so such a compound's gap is typically 0.8 to 1.5 eV too narrow, and can close."], "values": {"refractive_index_at_long_wavelengths": 1.98, "electronic_permittivity": 3.91, "refractive_index_at_589_nm": 2.05, "refractive_index_at_589_nm_by_polarisation": {"across c": 2.1, "along c": 1.92}, "birefringence_at_long_wavelengths": 0.157, "birefringence_at_589_nm": 0.179, "abbe_number": null, "onset_of_direct_absorption_at_1_per_μm_eV": 2.84, "onset_above_band_gap_eV": 0.59, "onset_of_direct_absorption_at_10_per_μm_eV": 4.31, "direct_absorption_at_589_nm_per_μm": 0, "efficiency_of_an_ideal_solar_cell_0.5_μm_thick_by_direct_absorption_percent": 5.0}, "structure": {"cell": {"a": 9.307, "c": 6.143}, "sites": [["Ag", "6c", 0.0184, 0.3496, 0], ["Ag", "6c", 0.0303, 0.6963, 0.2159], ["C", "2a", 0, 0, 0.1226], ["C", "2b", "1/3", "2/3", 0.2789], ["C", "2b", "1/3", "2/3", 0.767], ["O", "6c", 0.0765, 0.1593, 0.6232], ["O", "6c", 0.1741, 0.5797, 0.2785], ["O", "6c", 0.2376, 0.5076, 0.7654]], "relaxed_in": "r²SCAN", "starting_structure": "a calculated one from the Materials Project"}, "ground_state": {"method": "r²SCAN", "program": "dft", "energy_above_hull_meV_per_atom": 28, "magnetic_order": "none"}, "notes_on_the_results": {"notes": ["Every transition is moved up by 1.09 eV, which makes the least direct gap 2.25 eV, as in HSE06. That is also its band gap.", "The transition across r²SCAN's least direct gap, at Γ, is forbidden or nearly so: its Kane energy 2|p|²/m is under 0.01 eV. No transition at that point up to 3.0 eV higher has a mean Kane energy of 1 eV.", "Direct absorption that is under 1 per μm, but can still matter in a thick piece, begins at the least direct gap of 2.25 eV.", "The polarisations' onsets lie close together: their spread, from where one reaches 1 per μm to where all do, is 0.07 eV.", "Up to 9 eV, the mean ε₂, smoothed, has a peak of 4.7 at 8.1 eV.", "The mean index rises by 0.0664 from 656 to 486 nm, for an Abbe number of 15.8, which doesn't count, since the crystal absorbs at or near those wavelengths.", "Sunlight (AM1.5G) offers 9.7 mA/cm² above the band gap of 2.25 eV, of which a film 500 nm thick on a mirror, with no reflection at its front, absorbs 2.8. With only the radiative loss of a perfect absorber with that gap, a film's efficiency would be 5.0%.", "The remaining notes are on the crystal's structure and ground state.", "The crystal lies 28 meV per atom above another structure of this formula, a measured one (COD 1007035) in space group P2_1/m."]}, "run_times": {"this_property": ["HSE06 single point (36 atoms, 45 k-points): 78 s on 16 vCPUs (AMD EPYC).", "r²SCAN single point with independent-particle optics, 2 runs (36 atoms, 45 k-points): 55 s (1 k-point for the optics, 46 empty bands) and 19 min (102 empty bands) on 4 vCPUs (AMD EPYC).", "Together these used 1.7 vCPU-hours."]}}